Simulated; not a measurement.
{"formula": "ZnTiO3", "space_group": "Cmc2_1", "property": "band gap under pressure", "method": {"name": "r²SCAN, from cells of slightly less and more volume with the shape and atoms relaxed, at 0 K", "program": "dft", "known_error": "In our tests of r²SCAN on nine mostly stiff crystals without moments, the gap's dE/d ln V was on average 1.0 eV from the measured one and its dE/dP 7 meV per GPa, though a soft crystal's error per GPa can be many times that."}, "notes": ["The remaining notes are on the crystal's structure and ground state.", "The gap in r²SCAN is typically 20 to 30% too narrow, by our tests."], "caution": "Some of these results are doubtful; see the notes after them.", "structure": {"cell": {"a": 3.02, "b": 13.706, "c": 5.093}, "sites": [["Zn", "4a", 0, 0.0455, 0], ["Ti", "4a", 0, 0.3268, 0.0194], ["O", "4a", 0, 0.0964, 0.3496], ["O", "4a", 0, 0.2448, 0.6625], ["O", "4a", 0, 0.4193, 0.2816]], "relaxed_in": "r²SCAN", "starting_structure": "a calculated one from the Alexandria database"}, "values": {"gap_slope_with_pressure_meV_per_GPa": null, "gap_slope_with_log_volume_eV": null, "least_direct_gap_slope_with_log_volume_eV": null, "hydrostatic_bulk_modulus_GPa": 163}, "ground_state": {"method": "r²SCAN", "program": "dft", "energy_above_hull_meV_per_atom": 69, "band_gap_eV": 2.79, "magnetic_order": "none"}, "notes_on_the_results": {"notes": ["With 2% less and more volume (steps of 0.02 in ln V), and the shape and atoms relaxed, the pressure changes by +3.51 and −3.03 GPa, which is a bulk modulus of 163 GPa. Each 1% of volume changes a by 0.22%, b by 0.50% and c by 0.28%.", "The r²SCAN gap changes by −26 meV when squeezed and by +48 meV when stretched. Those make no single slope. The squeezed side alone gives a dE/d ln V of 1.31 eV and the stretched side 2.38, and neither counts as a result.", "The least direct gap changes by −20 meV when squeezed and by +47 meV when stretched. Those make no single slope. The squeezed side alone gives a dE/d ln V of 1.02 eV and the stretched side 2.33, and neither counts as a result.", "The remaining notes are on the crystal's structure and ground state.", "Another structure of this formula, one from the Materials Project in space group R-3, lies 61 meV per atom below the crystal."]}, "run_times": {"this_property": ["r²SCAN relaxation in a fixed cell, 6 runs (10 atoms, 360 k-points): from 11 s (5 steps) to 16 s (8 steps) on 16 vCPUs (AMD EPYC), summing to 81 s.", "r²SCAN single point with band energies, 3 runs (10 atoms, 135 k-points, bands at 63 k-points): 7 to 12 s each on 4 vCPUs (AMD EPYC), summing to 27 s.", "Together these used 23 vCPU-minutes."]}}